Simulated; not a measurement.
{"fragment": "CH3CH2OH", "formula": "C2H6O", "covered_by": "(Cp)*, 3 in the cell, or 1.9 a nm²", "abbreviations": {"Cp": "cyclopentadienyl, C5H5"}, "face": "Ru(0001)", "about": "Part of a network of reactions for the thermal atomic layer deposition of Ru on itself. The slab was cut from the crystal at rev-vdW-DF2's lattice (a = 2.711, c = 4.276 Å), and is 6.4 Å thick, with its lowest 50% of atoms held. In rev-vdW-DF2's tests of this slab with Cl, CO and an adatom, a finer k-mesh than the energies' moved an energy of adsorption by up to 0.01 eV (0.5%), a wider cell (where the site was the same) by 0.01 eV (0.6%), and more held layers by 0.07 eV (3.3%), where the percentages are of those energies' mean size.", "method": "Plane-wave PAW DFT in our DFT code. rev-vdW-DF2 made the structures and vibrations, from starts that learned potentials proposed, and r²SCAN+rVV10, optB88-vdW and RPBE are single points on those structures. optB88-vdW is close kin to rev-vdW-DF2, so their agreement shows little. RPBE has no dispersion, so it binds large fragments too weakly, to the slab and to each other. A star marks what is adsorbed. Energies are electronic, with no zero-point energy unless they say so. PET-MAD ran with D3 dispersion. The slab is Ru100, with its lowest 50 atoms held, in a cell of 1.59 nm² by 25 Å, with a dipole correction. Its k-mesh is 2×2 shifted for structures and 3×3 shifted for energies, which are extrapolated from a Gaussian smearing of 0.2 eV. Each energy had a search for lower electronic states. rev-vdW-DF2's also tested for a magnet, and the other methods have spin only where it found one. In a bond or a structure the slab's atoms are marked (s) and the layer's (l), and z is from the slab's highest atom under the layer alone. Atoms count as bonded within 1.22 times the sum of their covalent radii plus 0.1 Å, and hollows of different stacking aren't told apart. Wavenumbers are with the slab held still, so by the reduced mass the stretch of a bond to one of its atoms is too low, by up to about half where that atom is much the lighter. The layer is held still too, so the stretch of a heavy atom's bond to one of its light atoms can be several times too low. The layer's copies are spectators, and whatever the equation names is added to them. Every structure has that same count, which stay whole on the slab but are arranged anew, and its energy is taken against the layer alone, as its own search arranged it, which needn't be the lowest way. What is added can squeeze the spectators into the rest of a small cell, which can cost more than on a wide face at this coverage. Only a metal atom that is added, bare or in a complex, may bond to spectators, and not if one of its ligands is their like. Any other bond to one counts as another species, and so as another step. Whether such a layer would form, or last at a process's temperature, isn't tested here.", "the_layer_alone_in_rev-vdW-DF2": {"copies_by_their_bonds": {"C to 1 Ru (×5)": 3}}, "known_errors": ["Against 9 binding energies of H, O and small molecules on Ru, Rh and Ir, derived from measurements, the mean absolute error was 0.33 eV (29% of the mean size) in rev-vdW-DF2, 0.49 (43%) in r²SCAN+rVV10, 0.33 (29%) in optB88-vdW and 0.29 (25%) in RPBE. In rev-vdW-DF2, all of them were too strong. RPBE's error is mostly that of NH₃ and two alkanes, which it binds too weakly or not at all. In rev-vdW-DF2, 7 differences between them of over 0.2 eV (0.61 on average) were 25% off, and 100% had the right sign. So rev-vdW-DF2 missed our pass mark (0.2 eV and 25%, with differences under 50% off and 85% right in sign). Trends between faces are barely tested. No measured case had a halogen, a precursor or a large ligand, or was on Mo or a compound.", "That check is of clean faces. Among spectators only two values were checked, water's binding among O on Ru and CO's barrier to burning among O on Rh (with 0.44 of a layer, against the measured 0.5), and the mean absolute error was 0.18 eV (20% of the mean size) in rev-vdW-DF2, 0.33 (37%) in r²SCAN+rVV10, 0.18 (21%) in optB88-vdW and 0.27 (30%) in RPBE. These are too few for a pass.", "A lower arrangement may exist. A fragment that is no step's reactant has seldom had such a start.", "Of 161 random states and tops on covered faces, a search twice as long from another seed found one lower by over 0.1 eV for 29 (18%), by 1.12 eV at most, and only a higher one for 25. It found one for 1 of the 2 that had none.", "In 14 random cases with no spin in the narrower cells, VASP's r²SCAN+rVV10 gave the saddles' heights over their two ends within 0.008 eV of this program's on average (1.0% of their mean size), and 0.04 eV at worst."], "search": "The learned potential PET-MAD relaxed 56 starts, and then 32 changes to the lowest. Another learned potential relaxed the lowest again. DFT relaxed 4 of the proposed structures.", "reaction": "CH3CH2OH(g) → CH3CH2OH*", "its_energy_eV": {"covered": {"rev-vdW-DF2": -0.68, "r²SCAN+rVV10": -0.85, "optB88-vdW": -0.75, "RPBE": 0.32, "range": "1.17 eV, 180% of their mean size (0.17 eV without RPBE)", "signs": "differ, but only by RPBE's"}, "clean": {"rev-vdW-DF2": -0.83, "r²SCAN+rVV10": -1.02, "optB88-vdW": -0.88, "RPBE": -0.03}}, "rise_from_the_clean_face_eV": {"rev-vdW-DF2": 0.16, "r²SCAN+rVV10": 0.17, "optB88-vdW": 0.13, "RPBE": 0.35, "range": "0.22 eV, 109% of their mean size (0.04 eV without RPBE)", "signs": "agree"}, "in_rev-vdW-DF2": {"bonded": "O to 1 Ru", "bonded_on_the_clean_face": "O to 1 Ru", "bonds_to_the_slab_Å": {"O8–Ru(s)": [2.36]}, "own_bonds_Å": {"C1–H2": 1.11, "C1–H3": 1.1, "C1–H4": 1.1, "C1–C5": 1.51, "C5–H6": 1.1, "C5–H7": 1.11, "C5–O8": 1.45, "O8–H9": 0.99}, "bader_charge_e": -0.04, "bader_charges_e": {"C1": 0.02, "H2": 0.0, "H3": 0.0, "H4": -0.0, "C5": 0.45, "H6": 0.01, "H7": 0.01, "O8": -1.06, "H9": 0.52}, "work_function_eV": {"the_layer_alone": 3.97, "with_it": 3.72}, "wavenumbers_cm-1": "48 75 106 120 152 207 286 411 552 784 848 1002 1036 1126 1206 1250 1340 1382 1418 1429 1445 2855 2877 2944 2978 3011 3279", "to_the_nearest_spectators_Å": ["H2–H(l) 2.43", "H2–H(l) 2.46", "O8–H(l) 2.66"], "structure_Å": "C1 0.00 0.00 3.46; H2 0.55 0.22 2.53; H3 0.03 0.89 4.10; H4 0.51 -0.82 3.98; C5 -1.43 -0.36 3.13; H6 -2.01 -0.59 4.04; H7 -1.93 0.46 2.58; O8 -1.41 -1.55 2.29; H9 -2.35 -1.80 2.08; Ru(s) -1.09 -1.42 -0.05; H(l) 2.74 1.27 2.61; H(l) 0.88 2.65 2.54; H(l) -1.68 -4.20 2.28"}, "notes": ["Some of the clean face's values are from a cell of another width."], "run_times": ["a search for a fragment's layers with the learned potential PET-MAD (180 atoms): 3,117 s on 16 vCPUs (AMD EPYC).", "anneals by molecular dynamics, and relaxations with a learned potential, and not DFT (130 atoms): 112 s on one shared H100.", "relaxations with a learned potential, and not DFT, 2 runs (130 to 139 atoms): 1 to 2 s each on one shared H100.", "rev-vdW-DF2 relaxation of a slab in our DFT code, 8 runs (130 to 139 atoms): 353 to 980 s each on 16 vCPUs (AMD EPYC).", "rev-vdW-DF2 single point on a slab in our DFT code, with a search for lower electronic states, 3 runs (130 to 139 atoms): 96 to 1,231 s each on 16 vCPUs (AMD EPYC).", "a search for a fragment's poses with the learned potential PET-MAD (109 atoms): 677 s on 16 vCPUs (AMD EPYC).", "a search for a fragment's poses among spectators with the learned potential PET-MAD (139 atoms): 700 s on 16 vCPUs (AMD EPYC).", "r²SCAN+rVV10 single point on a slab in our DFT code, with a search for lower electronic states, 2 runs (130 to 139 atoms): 485 to 556 s each on 16 vCPUs (AMD EPYC, Intel Xeon).", "optB88-vdW single point on a slab in our DFT code, with a search for lower electronic states, 2 runs (130 to 139 atoms): 99 to 193 s each on 16 vCPUs (AMD EPYC).", "RPBE single point on a slab in our DFT code, with a search for lower electronic states, 2 runs (130 to 139 atoms): 92 to 112 s each on 16 vCPUs (AMD EPYC).", "rev-vdW-DF2 force constants of an adsorbate by finite differences in our DFT code, 2 runs (139 atoms): 1,052 to 1,355 s each on 16 vCPUs (AMD EPYC)."]}